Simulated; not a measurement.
{"formula": "Au8Ge2Bi", "space_group": "C2/m", "property": "plasma frequency and Fermi velocity", "method": {"name": "r²SCAN", "program": "The DFT code and BoltzTraP2 26.3.1", "known_error": "In our tests on 28 metals, its plasma frequencies missed the measured ones by 13% in the median and were mostly too high, most of all in the magnets Fe and FeSn, at 1.7 and 2.6 times the measured."}, "notes": ["BoltzTraP2 interpolated the bands from 2017 irreducible k-points. The sums over the Fermi surface are at 300 K, without spin–orbit coupling. The plasma frequency is Drude's, unscreened. All electrons are taken to have one mean free path λ, which isn't calculated. Correlations that make electrons heavier are left out."], "caution": "The crystal's structure or ground state is in some doubt; see the notes after the results.", "structure": {"cell": {"a": 13.852, "b": 3.71, "c": 9.662, "beta": 116.91}, "sites": [["Au", "4i", 0.1247, 0, 0.4545], ["Au", "4i", 0.1821, 0, 0.9023], ["Au", "4i", 0.3237, 0, 0.7537], ["Au", "4i", 0.4801, 0, 0.26], ["Ge", "4i", 0.3304, 0, 0.3402], ["Bi", "2a", 0, 0, 0]], "relaxed_in": "r²SCAN", "starting_structure": "a calculated one from the Alexandria database"}, "values": {"plasma_frequency_eV": 4.77, "rms_fermi_velocity_1e5_m_per_s": 7.22, "resistivity_times_mean_free_path_1e-16_ohm_m2": 16.8, "lowest_plasma_frequency_eV": 4.09, "highest_plasma_frequency_eV": 5.35, "resistivity_times_mean_free_path_along_best_axis_1e-16_ohm_m2": 13.5, "resistivity_times_mean_free_path_along_worst_axis_1e-16_ohm_m2": 21.5}, "ground_state": {"method": "r²SCAN", "program": "dft", "energy_above_hull_meV_per_atom": 105, "magnetic_order": "none"}, "notes_on_the_results": {"notes": ["The plasma frequency is 5.35 eV along b, 4.79 at 5° from the normal to the ab plane and 4.09 at 5° from a, with a root mean square of 4.77. On their own k-mesh, these sums have 0.34 states per eV and atom at the Fermi level.", "The resistivity times λ is 13.5 × 10⁻¹⁶ Ω m² along b, 17.2 at 3° from the normal to the ab plane and 21.5 at 3° from a, with a harmonic mean of 16.8.", "The remaining notes are on the crystal's structure and ground state.", "The crystal's relaxation moved far from the starting structure."]}, "run_times": {"this_property": ["r²SCAN single point with band energies, 9 runs (11 atoms, 216 k-points): from 9 s (bands at 111 k-points) to 44 s (bands at 673 k-points) on 16 vCPUs, summing to 3.7 min.", "BoltzTraP2, band interpolation and Boltzmann transport, 4 runs (11 atoms): from 8 s (5 bands, 111 irreducible k-points) to 28 s (6 bands, 2,017 irreducible k-points) on 4 vCPUs (AMD EPYC), summing to 59 s.", "Together these used 63 vCPU-minutes."]}}